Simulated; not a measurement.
{"formula": "CuNi(CN)4", "space_group": "Cmcm", "property": "dielectric response", "method": {"name": "r²SCAN+rVV10 finite displacements for the vibrations and the Born charges, by forces and Berry phases, and HSE06 perturbation theory for the electronic permittivity, at 0 K, in its magnetic order and averaged over that order's domains", "program": "dft", "known_error": "In our tests of this method on magnetic insulators in which HSE06 gave a value, most of them with a U, the electronic permittivity was typically 5% from the measured one (12 crystals, whose mean errors reached 10%), and the static one typically 7% (15, many measured at room temperature, whose mean errors reached 21%), but no tested crystal was made of layers or chains."}, "notes": ["Perturbation theory here doesn't take r²SCAN with spin, so the electronic permittivity is HSE06's, on the same structure.", "The indices and the reflectance, at normal incidence, hold well below the gap and above the vibrations, and the polarisability is by Clausius and Mossotti's relation. A single permittivity is a mean over directions, and the single index and the reflectance follow from the mean electronic permittivity. The principal indices are listed lowest first, and the birefringence is their spread.", "Tensors have x along a and y in the plane of a and b, and a Born tensor is that of the atom at its site's listed position, with a row for each direction of the field. An element's sites are numbered in the structure's order.", "The listed frequencies are harmonic, at Γ and transverse, with each degenerate set given once. Stability away from Γ wasn't calculated.", "The remaining notes are on the crystal's structure and ground state.", "Without a U, the gap in r²SCAN+rVV10 of a compound with moments on an open d shell can be several times too narrow.", "r²SCAN+rVV10 can choose the wrong magnetic order, or give one to a crystal that really has none."], "caution": "Some of these results are doubtful; see the notes after them.", "values": {"static_permittivity": 4.22, "electronic_permittivity": 3.07, "ionic_permittivity": 1.14, "refractive_index": 1.75, "principal_refractive_indices": [1.531, 1.853, 1.854], "birefringence": 0.322, "reflectance_below_the_gap": 0.075, "electronic_polarisability_Å3_per_formula_unit": 14.1, "static_permittivity_tensor": [[3.89, 0, 0], [0, 3.97, 0], [0, 0, 4.79]], "electronic_permittivity_tensor": [[3.43, 0, 0], [0, 3.44, 0], [0, 0, 2.35]], "born_charges_e": [{"site": "Cu", "mean": 2.0, "tensor": [[2.27, 0, 0], [0, 2.29, 0], [0, 0, 1.45]]}, {"site": "Ni", "mean": -0.41, "tensor": [[-1.0, 0, 0], [0, -1.15, 0], [0, 0, 0.93]]}, {"site": "C1", "mean": 0.59, "tensor": [[0.46, 0, 0], [0, 1.3, 0], [0, 0, 0]]}, {"site": "C2", "mean": 0.64, "tensor": [[0.49, 0, 0], [0, 1.55, 0], [0, 0, -0.1]]}, {"site": "C3", "mean": 0.56, "tensor": [[1.28, 0.01, 0], [0.03, 0.46, 0], [0, 0, -0.05]]}, {"site": "N1", "mean": -1.04, "tensor": [[-0.38, 0, 0], [0, -1.9, 0], [0, 0, -0.84]]}, {"site": "N2", "mean": -1.08, "tensor": [[-0.43, 0, 0], [0, -2.15, 0], [0, 0, -0.65]]}, {"site": "N3", "mean": -0.92, "tensor": [[-1.98, 0.02, 0], [0.06, -0.43, 0], [0, 0, -0.35]]}], "infrared_active_frequencies_cm-1": [63, 74, 96, 132, 214, 271, 281, 288, 291, 301, 314, 342, 408, 458, 466, 477, 510, 516, 567, 588, 605, 2202, 2222, 2234, 2264], "permittivity_that_each_adds": [0.25, 0.0, 0.28, 0.02, 0.26, 0.09, 0.04, 0.0, 0.02, 0.0, 0.0, 0.0, 0.0, 0.0, 0.07, 0.07, 0.0, 0.0, 0.0, 0.0, 0.0, 0.02, 0.0, 0.02, 0.0], "other_optical_frequencies_cm-1": [28, 30, 52, 70, 72, 90, 103, 103, 130, 266, 271, 277, 290, 292, 313, 325, 326, 335, 341, 408, 468, 470, 475, 509, 514, 567, 593, 605, 2203, 2222, 2233, 2267], "highest_polar_longitudinal_frequency_cm-1": 2264}, "measured": ["Measured: highest zone-centre phonon 2209 cm⁻¹ (powder, 295 K, Raman)."], "structure": {"cell": {"a": 9.813, "b": 9.863, "c": 5.981}, "sites": [["Cu", "4c", 0, 0.1126, 0.25], ["Ni", "4c", 0, 0.612, 0.25], ["C", "4c", 0, 0.4266, 0.25], ["C", "4c", 0, 0.7977, 0.25], ["C", "8g", 0.1867, 0.6124, 0.25], ["N", "4c", 0, 0.3091, 0.25], ["N", "4c", 0, 0.9154, 0.25], ["N", "8g", 0.1954, 0.1127, 0.25]], "relaxed_in": "r²SCAN+rVV10", "starting_structure": "a calculated one from the Materials Cloud three-dimensional crystals database, as copied in the data set Massive Atomic Diversity"}, "ground_state": {"method": "r²SCAN+rVV10", "program": "dft", "energy_above_hull_meV_per_atom": 406, "magnetic_order": "antiferromagnetic"}, "notes_on_the_results": {"notes": ["Light that passes straight through the layers has indices of 1.853 and 1.854, which differ by 0.001.", "For a field straight across the layers the static permittivity is 4.79. Of the 1.14 that the ions add to the mean permittivity, 0.28 comes from the vibration at 96 cm⁻¹ (kinetic energy 75% N, 13% C and 10% Cu), 0.26 from that at 214 cm⁻¹ (52% N and 33% Cu) and 0.25 from that at 63 cm⁻¹ (46% Ni, 27% Cu and 19% N). The polar vibrations' mean frequency, weighted by what each adds and taken over inverse squares, is 106 cm⁻¹.", "The lowest optical vibration's kinetic energy is 28% Cu, 27% Ni, 24% N and 21% C, and the highest one's 55% C and 45% N.", "Where the gap without exact exchange is narrow or closed, as it is here, HSE06's electronic permittivity can be far off.", "The structure's symmetry forbids piezoelectricity.", "For comparison, the crystal was relaxed again and calculated wholly in PBEsol, with a U of 7 eV on Cu and 6.2 eV on Ni, without dispersion forces. Its volume there is 9.9% larger. Its gap on the k-mesh is then 2.34 eV. That gives a mean electronic permittivity of 3.10 and a static one of 3.68, with the lowest vibration at 22 cm⁻¹. That relaxation, and any run in PBEsol with phonons or Berry phases, count in this record's times, but not in its values."]}, "run_times": {"this_property": ["r²SCAN+rVV10 finite-difference Γ-point phonons with their ground state (40 atoms, 50 k-points, spin-polarised): 25 min on 16 vCPUs (AMD EPYC).", "r²SCAN+rVV10 single point with Berry-phase polarisation, 41 runs (40 atoms, 126 k-points, spin-polarised): 52 s to 2.9 min each on 16 vCPUs, summing to 73 min.", "HSE06 single point (40 atoms, 18 k-points, spin-polarised): 76 s on 16 vCPUs (AMD EPYC).", "HSE06 DFPT permittivity and Born charges with their ground state (40 atoms, 18 k-points, further k-points of its own for the field's response, spin-polarised): 17 min on 32 vCPUs (AMD EPYC).", "PBEsol+U single point, 2 runs (40 atoms, 18 k-points, spin-polarised): 13 s each on 16 vCPUs (AMD EPYC).", "PBEsol+U search for the lowest filling of the orbitals (40 atoms, 9 k-points, spin-polarised, light settings): 23 s on 4 vCPUs (AMD EPYC).", "PBEsol+U relaxation, 3 runs (40 atoms, spin-polarised): from 17 s (18 k-points, 2 steps) to 61 s (18 k-points, 11 steps) on 16 vCPUs (AMD EPYC), summing to 2.0 min.", "PBEsol+U single point with band energies, 3 runs (40 atoms, 64 k-points, spin-polarised): from 64 s (bands at 44 k-points) to 71 s (bands at 58 k-points) on 16 vCPUs (AMD EPYC), summing to 3.4 min.", "PBEsol+U DFPT Γ-point phonons, permittivity and Born charges with their ground state (40 atoms, 24 k-points, further k-points of its own for the field's response, spin-polarised): 6.2 min on 16 vCPUs (AMD EPYC).", "Together these used 39 vCPU-hours."]}}